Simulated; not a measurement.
{"formula": "SrRhAlSi2", "space_group": "I-4m2", "property": "optical response and colour of a metal", "method": {"name": "r²SCAN", "program": "dft", "known_error": "In our tests on 21 metals, its reflectance near 633 nm missed the measured one by 4 percentage points in the median, but by 19 to 28 in copper, TiN and AuAl₂, and in an earlier test by 38 in VN."}, "notes": ["The spectrum is that of independent particles, without local fields or spin–orbit coupling. The free electrons' damping isn't calculated, but taken as 0.1 eV. The transitions between bands are smeared by 0.1 eV, and their lifetimes, which would smooth peaks and dips, are left out.", "A reflectance is a flat surface's at normal incidence, and the colour is that of its mirror reflection in daylight. They and ε are means over polarisations. The film is free-standing and has that mean ε, and the sunlight is AM1.5G. The sphere is far smaller than the wavelength, and a value for a range is a mean over photon energy.", "The lowest plasmon is taken as the first energy at which ε₁ rises through zero with an ε₂ under 2, or under 5 if that zero is sharp. The strongest peak of energy loss can lie far higher. Over 8 eV ε₁ often grazes zero, so the plasmon can be many eV wide, and another zero could have counted. Its energy hasn't been tested against measurement."], "values": {"unscreened_plasma_energy_of_free_electrons_eV": 3.86, "least_unscreened_plasma_energy_over_polarisations_eV": 2.82, "polarisation_of_plasmon_and_onset": "across c", "lowest_plasmon_eV": 15.58, "interband_onset_eV": null, "reflectance_percent": {"450 nm": 50, "550 nm": 47, "633 nm": 48, "650 nm": 48}, "permittivity_at_633_nm": {"ε1": 5.3, "ε2": 18}, "interband_ε2": {"0.5 eV": 27, "0.75 eV": 23, "1 eV": 23, "1.25 eV": 20, "1.5 eV": 15, "2 eV": 18, "3 eV": 13, "5 eV": 9.4}, "colour_CIELAB": {"L*": 74, "a*": 2, "b*": -1, "C*": 3}, "sunlight_absorbed_by_an_opaque_piece_percent": 49, "daylight_through_a_10_nm_film_percent": 27, "width_of_hyperbolic_range_eV": 0.0, "absorption_of_a_small_sphere_in_water_um2_per_um3": {"400 to 700 nm": 15, "700 to 1350 nm": 6.7}, "mean_interband_ε2_from_800_to_2500_nm": 22}, "structure": {"cell": {"a": 4.104, "c": 10.751}, "sites": [["Sr", "2a", 0, 0, 0], ["Rh", "2c", 0, 0.5, 0.25], ["Al", "2d", 0, 0.5, 0.75], ["Si", "4e", 0, 0, 0.3821]], "relaxed_in": "r²SCAN", "starting_structure": "a calculated one from the Alexandria database"}, "ground_state": {"method": "r²SCAN", "program": "dft", "energy_above_hull_meV_per_atom": 63, "magnetic_order": "none"}, "notes_on_the_results": {"notes": ["The free electrons' plasma energy is 3.86 eV (4.3 across c and 2.8 along c). The plasmon is given for light polarised across c, where the crystal conducts best. That polarisation's ε₁ first rises through zero at 1.54 eV, but with an ε₂ of 11 that is too damped to count as a plasmon. The lowest zero that is sharp, or has little loss, is the plasmon at 15.58 eV.", "Up to 8 eV, the mean ε₂ of the transitions between bands has local peaks of 27 at 0.6 eV and 18 at 2.0 eV. For light polarised across c, the ε₂ of the transitions between bands is already over 1 at 0.3 eV, the lowest energy that is looked at, so no onset is given. A clear window, in which it stays under 1 just above the plasmon, is looked for only where the plasmon lies under 5 eV.", "At 633 nm, depending on the polarisation, it reflects 45% across c and 53% along c, a contrast of 8 points.", "Between 0.5 and 5 eV, a small sphere of it in water absorbs with its most prominent peak at 1.53 eV, where its cross-section for each volume is 11 μm² per μm³ and ε is −0.28 + 11i for the polarisation that absorbs most. By 5 eV that cross-section has risen further, to 48. The sphere's plasmon needs ε₁ near −3.5 and a small ε₂.", "From 0.43 eV to 1.53 eV, ε₁ is negative for one polarisation and positive for another, and that is the widest of several such stretches. But to count as hyperbolic it has to be larger in size than ε₂ in both, and no such range is 0.05 eV wide. Within that stretch it comes nearest at 0.71 eV, where ε is −14 + 31i across c and 10 + 22i along c."]}, "run_times": {"this_property": ["r²SCAN single point with independent-particle optics (5 atoms, 800 k-points, 400-point k-mesh for the optics, 58 bands, k·p interpolation between the k-points): 38 s on 4 vCPUs (AMD EPYC)."]}}